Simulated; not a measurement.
{"formula": "BaLaAg3", "space_group": "Cmcm", "property": "Bader charges", "method": {"name": "r²SCAN, with Bader's analysis of the density", "program": "our DFT code", "known_error": "In our tests on over 100 crystals, our DFT code's and VASP's mean charges of an element differed by 0.01 e in the median, and by about 0.3 e at most, in perchlorates, where our DFT code's match a calculation with all the electrons."}, "notes": ["Sites are numbered by element in the order of the structure's list, and are given only where an element's atoms differ by 0.05 e or more.", "A Bader charge is not an oxidation state: in a salt it's usually smaller, and in an alloy it also counts how the atoms share the space.", "Our own script averages the atoms' charges, and gives any maximum of the density on a bond between two like atoms of a non-metal or metalloid to those atoms.", "Electrons between the atoms, as in an electride, count as an atom's unless the density has a maximum there."], "caution": "The crystal's structure or ground state is in some doubt; see the notes after the results.", "values": {"mean_charges_e": {"Ba": 1.25, "La": 1.24, "Ag": -0.83}, "charges_of_unlike_sites_e": {"Ag1": -0.75, "Ag2": -0.64, "Ag3": -1.11}, "mean_basin_volumes_Å3": {"Ba": 28.1, "La": 28.4, "Ag": 29.9}}, "structure": {"cell": {"a": 4.202, "b": 29.188, "c": 4.771}, "sites": [["Ba", "4c", 0, 0.0735, 0.25], ["La", "4c", 0, 0.7928, 0.25], ["Ag", "4c", 0, 0.3776, 0.25], ["Ag", "4c", 0, 0.4748, 0.25], ["Ag", "4c", 0, 0.6777, 0.25]], "relaxed_in": "r²SCAN", "starting_structure": "a calculated one from the Alexandria database"}, "ground_state": {"method": "r²SCAN", "program": "our DFT code", "energy_above_hull_meV_per_atom": 29, "magnetic_order": "ferromagnetic", "kind_of_order_is_decided_in_this_method": false}, "notes_on_the_results": {"notes": ["The remaining notes are on the crystal's structure and ground state.", "The magnetic order is undecided, since a rougher run with opposed spins, which are slight within the atomic spheres, ended near or below parallel spins and wasn't followed up. DFT often gives a metal weak moments that the real one lacks, so this one's may not be real."]}, "run_times": {"this_property": ["Our DFT code, r²SCAN single point with Bader charges (10 atoms, 432 k-points, spin-polarised): 95 s on 16 vCPUs (Intel Xeon)."]}}